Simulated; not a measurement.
{"formula": "Co3As", "space_group": "Cmcm", "property": "Bader charges", "method": {"name": "r²SCAN, with Bader's analysis of the density", "program": "our DFT code", "known_error": "In our tests on over 100 crystals, our DFT code's and VASP's mean charges of an element differed by 0.01 e in the median, and by about 0.3 e at most, in perchlorates, where our DFT code's match a calculation with all the electrons."}, "notes": ["Sites are numbered by element in the order of the structure's list, and are given only where an element's atoms differ by 0.05 e or more.", "A Bader charge is not an oxidation state: in a salt it's usually smaller, and in an alloy it also counts how the atoms share the space.", "Our own script averages the atoms' charges, and gives any maximum of the density on a bond between two like atoms of a non-metal or metalloid to those atoms.", "Electrons between the atoms, as in an electride, count as an atom's unless the density has a maximum there.", "The remaining notes are on the crystal's structure and ground state.", "r²SCAN puts the magnetic metals Cr, Fe and Co too low in energy beside many of their compounds, so one that has been made can seem unstable, most of all where that element is among its competing phases.", "r²SCAN can give a metal moments that are too large, or that the real one lacks, and can choose the wrong order."], "values": {"mean_charges_e": {"Co": 0.18, "As": -0.53}, "charges_of_unlike_sites_e": {"Co1": 0.08, "Co2": 0.11, "Co3": 0.34}, "mean_basin_volumes_Å3": {"Co": 10.6, "As": 16.2}}, "structure": {"cell": {"a": 3.562, "b": 15.237, "c": 3.547}, "sites": [["Co", "4c", 0, 0.0544, 0.25], ["Co", "4c", 0, 0.4467, 0.25], ["Co", "4c", 0, 0.6852, 0.25], ["As", "4c", 0, 0.8378, 0.25]], "relaxed_in": "r²SCAN", "starting_structure": "a guess, made by putting other elements into another crystal's structure, and relaxing or resizing it with learned potentials"}, "ground_state": {"method": "r²SCAN", "program": "our DFT code", "energy_above_hull_meV_per_atom": 137, "magnetic_order": "ferromagnetic"}, "run_times": {"this_property": ["Our DFT code, r²SCAN single point with Bader charges (8 atoms, 896 k-points, spin-polarised): 39 s on 16 vCPUs (AMD EPYC)."]}}